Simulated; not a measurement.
{"formula": "Ba2SrO3", "space_group": "Immm", "property": "point defect", "of": {"defect": "interstitial Ba"}, "method": {"name": "DD-RSH-CAM supercell at one k-point, with the atoms held where r²SCAN left them after a search in PBEsol, and corrected for its size", "program": "VASP 6.6.1, with our DFT code for the band gap and the permittivities, and pydefect 0.10.1 for the correction", "known_error": "This sort of defect wasn't checked systematically, but donors' levels deeper than 0.1 eV were 0.4 eV from measured ones on average, and anion vacancies' 0.2 eV."}, "notes": ["Charges from +2 to 0 were calculated, in a supercell of 54 atoms whose images lie 11.4 Å apart. There, at one mean-value k-point, away from Γ, VASP relaxed six defect structures with PBEsol, and then, with r²SCAN, the best at each charge that the defect held. A relaxation stops, often at its first step in the second functional, once it is predicted to gain under 4 meV more in the first or 8 meV in the second, and that gain is counted. One that runs out of steps may have up to 50 meV left. The size correction (after Kumagai and Oba) uses a static permittivity of 35 to 44 by axis.", "Only its likeliest places were calculated, so a lower one may have been missed.", "The remaining notes are on the crystal's structure and ground state.", "The gap in r²SCAN is typically 20 to 30% too narrow, by our tests."], "caution": "Some of these results are doubtful; see the notes after them.", "values": {"stable_charges": null, "transition_levels": null}, "structure": {"cell": {"a": 3.813, "b": 5.417, "c": 11.556}, "sites": [["Ba", "4i", 0, 0, 0.3346], ["Sr", "2a", 0, 0, 0], ["O", "2d", 0.5, 0, 0.5], ["O", "4j", 0.5, 0, 0.154]], "relaxed_in": "r²SCAN", "starting_structure": "a calculated one from the Alexandria database"}, "ground_state": {"method": "r²SCAN", "program": "our DFT code", "energy_above_hull_meV_per_atom": 21, "magnetic_order": "none"}, "notes_on_the_results": {"notes": ["VASP then ran DD-RSH-CAM on three of the defect's structures and on the perfect cell, with the atoms held. Those are the states that were stable in r²SCAN or might become so, and the hybrid hasn't tested any other charge. The valence-band top is the perfect cell's highest level, moved by r²SCAN's step from its k-point to the true top, and the gap of 4.9 eV is DD-RSH-CAM's by our DFT code. DD-RSH-CAM's share of exact exchange falls from 100% at short range to 26% at long range, which is the inverse of the crystal's electronic permittivity, and is half way between at 0.4 Å.", "Its levels in DD-RSH-CAM aren't settled, since at a charge of +1 and 0 a carrier has a wide orbital, which in so small a cell gains up to 0.5 eV too much by exchange with itself.", "Counting from the valence-band top, the study from r²SCAN's energies, in HSE06's gap of 3.5 eV, has (+2/+1) shallow, about 0.017 eV from the conduction-band bottom by a hydrogen-like model; (+1/0) shallow, under 0.01 eV from the conduction-band bottom by a hydrogen-like model.", "These further numbers aren't settled. By DD-RSH-CAM's own states, at +2, +1 and 0, (+2/+1) lies 0.50 eV below the conduction-band bottom, and (+1/0) lies 0.38 eV below the conduction-band bottom. The energy of so spread an electron depends on the cell. At its one k-point, the perfect crystal's lowest empty level lies 0.45 eV above the conduction-band bottom, and the electron gains up to 0.46 eV by exchange with itself.", "Another form of this crystal is 2 meV per atom lower, so this one may be unstable to a distortion that this supercell can't hold."]}, "run_times": {"this_property": ["Our DFT code, r²SCAN DFPT permittivity and Born charges with their ground state (6 atoms, 128 k-points, further k-points of its own for the field's response): 19 s on 4 vCPUs (AMD EPYC).", "Our DFT code, RPA@r²SCAN dielectric matrix at one q-point with its ground state (6 atoms, 9 k-points, 1,071 empty bands, 150 eV screening cutoff): 14 s on 16 vCPUs (AMD EPYC).", "Our DFT code, DD-RSH-CAM single point (6 atoms, 72 k-points): 23 s on 16 vCPUs (AMD EPYC).", "Our DFT code, r²SCAN single point (6 atoms, 72 k-points): 7 s on 4 vCPUs (AMD EPYC).", "Our DFT code, HSE06 single point (6 atoms, 72 k-points): 13 s on 16 vCPUs (AMD EPYC).", "Our DFT code, r²SCAN single point with band energies (6 atoms, 144 k-points, bands at 4 k-points): 7 s on 4 vCPUs (AMD EPYC).", "Our DFT code, r²SCAN DFPT Γ-point phonons, permittivity and Born charges with their ground state (6 atoms, 128 k-points, further k-points of its own for the field's response): 13 s on 16 vCPUs (AMD EPYC).", "pydefect, finite-size charge corrections, 9 runs: 2 to 3 s each on 4 vCPUs (AMD EPYC), summing to 20 s.", "Its runs, timed or not, include those on the perfect crystal, and the semilocal search for the defect's structures."]}}